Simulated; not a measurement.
{"formula": "TiBi", "space_group": "P6_3/mmc", "property": "surface energy and work function", "of": {"face": "(1 0 -1 1)", "termination": "half a plane of Ti, with Bi at 1.31 Å beneath it as cut"}, "method": {"name": "r²SCAN on a slab", "program": "dft", "known_error": "In our r²SCAN tests on four faces of Fe and Ni, work functions were 0.25 to 1.0 eV too low, and Fe's mean surface energy matched measurement; other magnets' are untested."}, "notes": ["The surface stress is rough: in our test on one face of a metal, it went from 0.8 to 1.9 N/m with the mesh and the thickness.", "The moments are sizes, for each element's outermost atoms, however deep those lie. Each is within a sphere whose radius is about 0.4 of its atom's shortest bond, so a change in that bond at the face changes the value by that alone.", "The cut leaves half of one plane on each side, and a face that ends in a whole plane can have very different values.", "The cut breaks 16.4 Ti–Bi (2.88 to 2.89 Å) and 3.3 Ti–Ti (3.15 Å) bonds per nm², for the two new faces together.", "The slab is bare and stoichiometric. A learned potential (PET-OMat) chose its cut and starting positions, from which r²SCAN relaxed it, with its middle held. A reconstruction may have been missed, and no other thickness was tried.", "The values leave out spin–orbit coupling.", "The remaining notes are on the crystal's structure and ground state.", "r²SCAN can give a metal moments that are too large, or that the real one lacks, and can choose the wrong order."], "caution": "Some of these results are doubtful; see the notes after them.", "structure": {"cell": {"a": 4.19, "c": 6.307}, "sites": [["Ti", "2a", 0, 0, 0], ["Bi", "2c", "1/3", "2/3", 0.25]], "relaxed_in": "r²SCAN", "starting_structure": "a calculated one from the Open Quantum Materials Database", "slab": {"atoms": 32, "thickness_A": 12.6, "surface_cell": {"a": 7.57, "b": 8.38, "gamma": 73.9}}}, "values": {"surface_energy_J_per_m2": 0.6, "work_function_eV": 4.23, "tensile_surface_stress_averaged_over_directions_N_per_m": -0.3, "outer_atoms_move_out_from_slab_middle_A": {"Ti": -2.61}, "moment_within_spheres_of_topmost_atoms_μB": {"Ti": 0.24}, "their_moment_within_spheres_in_the_crystal_μB": {"Ti": 0.63}}, "ground_state": {"method": "r²SCAN", "program": "dft", "energy_above_hull_meV_per_atom": 22, "magnetic_order": "antiferromagnetic"}, "notes_on_the_results": {"notes": ["Relaxing forms new Ti–Bi bonds of 2.72 Å in place of severed ones.", "It moves Ti atoms by up to 2.6 Å, so the values are of a face that has rearranged, and may no longer end as it was cut.", "The slab was started in the crystal's magnetic order, and no other was tried, but the spins of some Ti atoms near a face turned over."]}, "run_times": {"this_property": ["The learned potential PET-OMat, first guess at the structure, which DFT may not use (8 atoms): 9 s on 4 vCPUs (AMD EPYC).", "The learned potential PET-OMat, screening and relaxations of candidate slabs, 3 runs (at most 96 atoms): from 28 s (1 face) to 3.1 min (13 faces) on 16 vCPUs, summing to 4.1 min.", "r²SCAN relaxation in a fixed cell, 5 runs (spin-polarised, cell with vacuum): from 37 s (16 atoms, 54 k-points, 4 steps) to 5.9 min (32 atoms, 25 k-points, 6 steps) on 16 vCPUs, summing to 12 min.", "r²SCAN single point, 8 runs (spin-polarised): from 17 s (8 atoms, 1,053 k-points) to 5.7 min (32 atoms, 56 k-points, cell with vacuum) on 16 vCPUs, summing to 13 min.", "Together these used 7.8 vCPU-hours.", "These runs were for 4 cuts of its faces together."]}}